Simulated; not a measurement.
{"formula": "La3TiIn12", "space_group": "P4/mmm", "property": "Bader charges", "method": {"name": "r²SCAN, with Bader's analysis of the density", "program": "our DFT code", "known_error": "In our tests on over 100 crystals, our DFT code's and VASP's mean charges of an element differed by 0.01 e in the median, and by about 0.3 e at most, in perchlorates, where our DFT code's match a calculation with all the electrons."}, "notes": ["Sites are numbered by element in the order of the structure's list, and are given only where an element's atoms differ by 0.05 e or more.", "A Bader charge is not an oxidation state: in a salt it's usually smaller, and in an alloy it also counts how the atoms share the space.", "Our own script averages the atoms' charges, and gives any maximum of the density on a bond between two like atoms of a non-metal or metalloid to those atoms.", "Electrons between the atoms, as in an electride, count as an atom's unless the density has a maximum there."], "caution": "The crystal's structure or ground state is in some doubt; see the notes after the results.", "structure": {"cell": {"a": 4.699, "c": 18.597}, "sites": [["La", "1a", 0, 0, 0], ["La", "2g", 0, 0, 0.2623], ["Ti", "1b", 0, 0, 0.5], ["In", "1c", 0.5, 0.5, 0], ["In", "1d", 0.5, 0.5, 0.5], ["In", "2h", 0.5, 0.5, 0.2543], ["In", "4i", 0, 0.5, 0.1301], ["In", "4i", 0, 0.5, 0.391]], "relaxed_in": "r²SCAN", "starting_structure": "a calculated one from the Alexandria database"}, "values": {"mean_charges_e": {"La": 1.22, "Ti": 1.01, "In": -0.39}, "charges_of_unlike_sites_e": {"In1": -0.4, "In2": -0.3, "In3": -0.41, "In4": -0.39, "In5": -0.4}, "mean_basin_volumes_Å3": {"La": 23.6, "Ti": 15.0, "In": 27.1}}, "ground_state": {"method": "r²SCAN", "program": "our DFT code", "energy_above_hull_meV_per_atom": 45, "magnetic_order": "antiferromagnetic"}, "notes_on_the_results": {"notes": ["The remaining notes are on the crystal's structure and ground state.", "Only some starts reach its moments, and DFT often gives such a metal moments that the real one lacks, so this one's may not be real."]}, "run_times": {"this_property": ["Our DFT code, r²SCAN single point with Bader charges (32 atoms, 128 k-points, spin-polarised): 2.5 min on 16 vCPUs (AMD EPYC)."]}}